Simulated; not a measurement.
{"formula": "Cs2BeCrS4", "space_group": "Fddd", "property": "relaxed structure and formation energy", "method": {"name": "r²SCAN+rVV10", "program": "dft"}, "notes": ["A learned potential took the relaxation's first steps, and DFT finished it. No distortion of lower symmetry was looked for, except any that an order of spins or orbitals brings, so the crystal may be unstable against one.", "The hull is built from a list of measured and predicted phases of these elements, in the same method. Most of those were relaxed by a learned potential and then loosely by DFT, which in a few left the potential's cell as it was.", "In our tests the cohesive energies of 22 transition metals missed by 0.4 eV per atom on average, and a compound carries its elements' errors in proportion.", "Our list of phases has no other structure of this formula, so none was compared.", "Its gap is called direct or indirect in the zone of the magnetic cell, which is twice as large as the crystal's primitive cell and folds its bands.", "Without a U, the gap in r²SCAN+rVV10 of a compound with moments on an open d shell can be several times too narrow.", "r²SCAN+rVV10 can choose the wrong magnetic order, or give one to a crystal that really has none."], "values": {"formation_energy_eV_per_atom": -1.225, "energy_above_hull_meV_per_atom": 17, "cohesive_energy_eV_per_atom": 3.91, "band_gap_eV": 1.13, "gap_is_direct": false, "least_direct_gap_eV": 1.15, "density_g_per_cm3": 3.35, "volume_Å3_per_atom": 28.21, "magnetic_order": "antiferromagnetic", "kind_of_order_is_decided_in_this_method": true, "net_moment_μB_per_formula_unit": 0.0, "dimensions_of_bonding": 3, "is_polar": false, "nearest_neighbours_Å": {"Be–S": 2.13, "Cr–S": 2.17, "Cs–S": 3.55}, "neighbours": {"Cs": "8 S at 3.55 to 3.71 Å", "Be": "4 S at 2.13 Å [BeS₄ tetrahedron, angles 102 to 114°]", "Cr": "4 S at 2.17 Å [CrS₄ tetrahedron, angles 100 to 115°]", "S": "1 Be at 2.13 Å, 1 Cr at 2.17 Å and 4 Cs at 3.55 to 3.71 Å"}, "shortest_distances_of_other_pairs_Å": {"Be–Cr": 2.74}, "lowest_mixture_of_other_formulas": [{"formula": "CsBeCrS3", "space_group": "Cmcm", "share_of_atoms": 0.525, "formation_energy_eV_per_atom": -1.266, "structure_is_from": "OQMD"}, {"formula": "Cs3CrS4", "space_group": "Pnma", "share_of_atoms": 0.3, "formation_energy_eV_per_atom": -1.216, "structure_is_from": "Alexandria"}, {"formula": "Cs2Be3S4", "space_group": "Ibam", "share_of_atoms": 0.113, "formation_energy_eV_per_atom": -1.323, "structure_is_by_analogy": true}, {"formula": "Cs2S3", "space_group": "Cmc2_1", "share_of_atoms": 0.062, "formation_energy_eV_per_atom": -1.021, "structure_is_from": "the Materials Project"}], "energy_above_that_mixture_meV_per_atom": 17}, "structure": {"origin_choice": 2, "cell": {"a": 5.477, "b": 13.528, "c": 24.367}, "sites": [["Cs", "16g", 0.125, 0.125, 0.4486], ["Be", "8a", 0.125, 0.125, 0.125], ["Cr", "8b", 0.125, 0.125, 0.625], ["S", "32h", 0.1194, 0.2888, 0.3264]], "relaxed_in": "r²SCAN+rVV10", "before_relaxation": {"source": "a calculated one from the Alexandria database", "space_group": "Fddd", "origin_choice": 2, "cell": {"a": 5.496, "b": 14.034, "c": 24.977}, "sites": [["Cs", "16g", 0.125, 0.125, 0.4489], ["Be", "8a", 0.125, 0.125, 0.125], ["Cr", "8b", 0.125, 0.125, 0.625], ["S", "32h", 0.1185, 0.291, 0.3277]]}}, "notes_on_the_results": {"notes": ["Through its 4 S, Be shares edges with 2 Cr. Through its 4 S, Cr shares edges with 2 Be. That count leaves out Cs.", "The formation energy is relative to bcc Cs, hcp Be, antiferromagnetic bcc Cr and orthorhombic S₈."], "on_the_method": {"known_error": "On compounds with a large volume per atom in our tests, it missed measured formation enthalpies by 0.06 eV per atom and volumes by 1.7% on average. Its competing phases and elements may have used any of our builds. Put on one zero, their energies agreed within 0.13 meV per atom in nine of ten, but about one magnetic run in fifty ended in another state."}}, "run_times": {"relaxation_and_ground_state": ["The learned potential PET-OMat, first guess at the structure, which DFT may not use (16 atoms): 8 s on 4 vCPUs (AMD EPYC).", "r²SCAN+rVV10 single point, 4 runs (16 atoms): from 12 s (30 k-points, light settings) to 30 s (30 k-points, spin-polarised, light settings) on 4 vCPUs (Intel Xeon), summing to 91 s.", "r²SCAN+rVV10 single point, 8 runs (spin-polarised): from 8 s (32 atoms, 15 k-points, light settings) to 40 s (32 atoms, 60 k-points) on 16 vCPUs, summing to 2.2 min.", "r²SCAN+rVV10 relaxation (16 atoms, 48 k-points, spin-polarised, 6 steps): 12 s on 16 vCPUs (AMD EPYC).", "r²SCAN+rVV10 single point with band energies, 2 runs (32 atoms, 60 k-points, spin-polarised): 68 s (bands at 84 k-points) and 3.5 min (bands at 61 k-points) on 16 vCPUs (AMD EPYC).", "Together these used 2.0 vCPU-hours."]}}